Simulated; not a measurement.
{"formula": "La6AuAl2", "space_group": "P-62m", "property": "plasma frequency and Fermi velocity", "method": {"name": "r²SCAN", "program": "The DFT code and BoltzTraP2 26.3.1", "known_error": "In our tests on 28 metals, its plasma frequencies missed the measured ones by 13% in the median and were mostly too high, most of all in the magnets Fe and FeSn, at 1.7 and 2.6 times the measured."}, "notes": ["BoltzTraP2 interpolated the bands from 867 irreducible k-points. The sums over the Fermi surface are at 300 K, without spin–orbit coupling. The plasma frequency is Drude's, unscreened. All electrons are taken to have one mean free path λ, which isn't calculated. Correlations that make electrons heavier are left out.", "These are the figures of the magnetic order that is given, and can change much with that order."], "caution": "The crystal's structure or ground state is in some doubt; see the notes after the results.", "values": {"plasma_frequency_eV": 2.34, "rms_fermi_velocity_1e5_m_per_s": 2.29, "resistivity_times_mean_free_path_1e-16_ohm_m2": 23.9, "lowest_plasma_frequency_eV": 1.9, "highest_plasma_frequency_eV": 3.03, "resistivity_times_mean_free_path_along_best_axis_1e-16_ohm_m2": 16.2, "resistivity_times_mean_free_path_along_worst_axis_1e-16_ohm_m2": 31.5, "spin_polarisation_of_current_percent": 5}, "structure": {"cell": {"a": 9.041, "c": 3.931}, "sites": [["La", "3f", 0.403, 0, 0], ["La", "3g", 0.7359, 0, 0.5], ["Au", "1a", 0, 0, 0], ["Al", "2d", "1/3", "2/3", 0.5]], "relaxed_in": "r²SCAN", "starting_structure": "a calculated one from the Alexandria database"}, "ground_state": {"method": "r²SCAN", "program": "dft", "energy_above_hull_meV_per_atom": 62, "magnetic_order": "ferromagnetic", "kind_of_order_is_decided_in_this_method": false}, "notes_on_the_results": {"notes": ["The plasma frequency is 1.90 eV in the ab plane and 3.03 along c, with a root mean square of 2.34.", "The resistivity times λ is 31.5 × 10⁻¹⁶ Ω m² in the ab plane and 16.2 along c, with a harmonic mean of 23.9.", "The mean plasma frequency is 1.69 eV for the majority spin and 1.61 eV for the minority spin, which add in squares. In these sums the two spins have 0.63 and 0.60 states per eV and atom, with root-mean-square velocities of 2.32 and 2.27 × 10⁵ m/s. With one relaxation time, the current's spin polarisation is 5%, in favour of the majority spin.", "The remaining notes are on the crystal's structure and ground state.", "The magnetic order is undecided, since the lowest states are too close to rank with confidence. DFT often gives a metal weak moments that the real one lacks, so this one's may not be real.", "In its magnetic order, a distortion shifts atoms by up to 0.02 Å, which is averaged out in the structure that is given."]}, "run_times": {"this_property": ["r²SCAN single point with band energies, 7 runs (9 atoms, 468 k-points, spin-polarised): from 85 s (bands at 54 k-points) to 2.7 min (bands at 867 k-points) on 16 vCPUs (AMD EPYC), summing to 13 min.", "BoltzTraP2, band interpolation and Boltzmann transport, 4 runs (9 atoms): from 4 s (15 bands, 54 irreducible k-points) to 9 s (16 bands, 867 irreducible k-points) on 4 vCPUs (AMD EPYC), summing to 22 s.", "Together these used 3.5 vCPU-hours."]}}